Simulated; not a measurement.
{"property": "capture of carriers at a defect's level", "host": "silicon", "formula": "Si", "space_group": "Fd-3m", "defect": "Pt on a site of Si next to Se on a site of Si", "symbol": "Pt_Si–Se_Si", "level": "(+2/+1)", "series": ["Capture at the levels of Pt_Si–Se_Si in silicon", "Capture at the (+2/+1) level of Pt_Si in silicon, alone and with a neighbouring defect", "Capture at the (+2/+1) level of Se_Si in silicon, alone and with a neighbouring defect"], "method": "Every value is calculated by DFT, and not measured, in our plane-wave PAW DFT code. Each is under its method's name: the screened hybrid HSE06; DD-r²SCAN, which is r²SCAN with a share of 1/ε∞ = 0.089 of unscreened exact exchange; the middle-range hybrid HISS; or plain r²SCAN, whose gap is too narrow. The cell has 216 sites, on r²SCAN's lattice, with a shifted 2×2×2 k-mesh and smooth cutoffs centred on 330 eV (HSE06 and HISS) and 570 eV (DD-r²SCAN and r²SCAN). Each charge's start came from a search of many sites, shapes and spins in r²SCAN and HSE06, on an earlier build. HSE06 relaxed those starts. To find two states that a downhill path joins, one charge's structure is then given the other charge and relaxed. Each method relaxed both states at those spins, and followed each along the line through the minima, with closed shells kept unpolarised. Lower electronic states were searched for at both minima's structures, and not at the other points. The points take a looser SCF tolerance than the default, which moved a test's energy by under 0.2 meV. Where the carrier leaves its orbital on the defect, the difference of the two curves is extended as a straight line. Levels have Kumagai and Oba's correction (Phys. Rev. B 89, 195205), and count from that method's own band edges. Cross-sections follow Alkauskas, Yan and Van de Walle (Phys. Rev. B 90, 075202), on each method's anharmonic curves. All take HSE06's electron–phonon coupling with the bands within 26 meV of the edge, uncorrected for the cell's charge, and a point charge's Sommerfeld factor at HSE06's harmonic mean mass. That analysis is by our own code. There is no spin–orbit coupling, dispersion term, vibrational entropy or narrowing of the gap by vibrations.", "lab_check": {"result": "This kind missed most of the marks that were set before it was compared with measurements. Only its levels passed. The figures are HSE06's, mostly for Si, Ge and GaN, and no gate oxide or silicon nitride was checked.", "levels": "Passed in HSE06 and DD-r²SCAN, and missed in the other two. 55 of 57 were found, and missed by 0.13 eV on average (10% of the gap), and by up to 0.67. DD-r²SCAN's missed by 0.13, HISS's by 0.18 and r²SCAN's by 0.28. Differences within a host missed by 0.14 eV, which is 90% of their mean size, though those over 0.2 eV had the right sign in 93% of pairs. The only three in oxides (Ga₂O₃ and ZnO) were all about 0.4 eV too shallow (34 to 71% of their depth). HSE06's gaps of GaN and AlN are 8% too narrow, and the other hybrids' 5 to 16% too wide. Oxides' gaps may be further off.", "relaxation_energies": "Missed. 20 were too large by 0.17 eV on average (53% of the measured mean), as an offset and not a factor, and the other hybrids' were larger still. In GaN about 0.07 eV of that comes from how the measured ones are defined. Changes within a host were good to 28%, and those over 0.1 eV had the right sign in 96% of pairs. Ten phonon energies were 37% too low, largely as they leave out the ions beyond the cell.", "light": "Missed. All 16 energies were too low, by 0.45 eV on average (17%; DD-r²SCAN's missed by 12% and HISS's by 11%) and by up to 1.3 in ZnO, though changes over 0.2 eV within a host all had the right sign. Ten widths in GaN were within 11% on average, but their order was unreliable.", "cross_sections": "Missed badly. 30 of 44 got a value. The 16 that release under three times their relaxation energy were off by a median factor of 10, and by up to 10⁵. The other 14 were off by a median factor of about 6,000, and by up to 10¹⁰ or more, nearly all too low, as were all 7 at attractive centres.", "barriers": "Missed. The cross-sections' own had a value for only 11, which missed by 0.02 eV on average, or as much as their size. Of the 16 classical barriers on the curves, 8 were under 0.1 eV, and the rest were 0.12 to 2.3 eV. So a high barrier or a small cross-section here doesn't show that the real capture is slow."}, "known_error": "A random sample, of 69 levels of 25 defects, was repeated in HSE06 in a cell about twice as large, at one k-point. In gaps over 2 eV the levels moved by 0.3% of the gap on average, the relaxation energies by 1.5% of their mean and the barriers by 5% of theirs. In narrower gaps those were 1.3%, 7% and 27%, the last mostly in a few cases. Cross-sections typically moved under twofold, but at worst by over 10⁵ (in Ge). By the later, fuller set of those repeats, about one in nine distances between the minima, and one in seven Huang–Rhys factors, moved by 10% or more. Searching 26 crossings in all coordinates changed their barriers by about 20% of their mean, and lowered 5 by over 0.1 eV. In a small cell, VASP's HSE06 repeated 172 sums of the two relaxation energies to 0.3% of their mean in the wider gaps, and to 0.5% in the narrower. In one more it ended in another electronic state, and was 55% higher. A barrier that rests on an extended curve is rough. Searching 61 defects again, with three times the random moves, found a lower state at 7 of their 183 stable charges (4%).", "definitions": "Q is the mass-weighted distance along the straight line from the higher charge's minimum (x = 0) to the lower's (x = 1). A charge's relaxation energy is its energy at the other's structure above its own minimum. Its phonon energy is from the cell's curvature along Q about that minimum, and its Huang–Rhys factor counts the phonons in its relaxation. A barrier on the curves is the least classical energy at which the two states meet, with the carrier at its band's edge. Tunnelling or a crossing off the line can make a real activation energy far lower, and a repulsive centre's field adds to it. Marcus's is (released − λ)²/4λ, for the mean relaxation energy λ, where the two are within twofold. A capture is inverted if it releases more than the final charge's relaxation energy. Light's energies are vertical ones, between the level and that band's edge. They're given where they lie in the gap and both charges keep the carrier on the defect, and don't show that it glows. A width is at half height, for a Gaussian. It takes one vibration along the line for all those in the cell, and so is narrower than they would give wherever soft and stiff ones both take part. A cross-section is for direct capture by many phonons alone, into one final structure, and is the coefficient over √(3kT/m), with the density-of-states mass. It leaves out capture through excited or hydrogen-like states, other vibrations, Auger capture and light, so a real one can be far larger. The carrier is taken to be in its band, though many oxides trap holes by themselves. A host's atom between the sites, with an empty site beside it, has sometimes just swung aside by about 1 Å, with its bonds whole. A small v is a vacancy.", "band_gap_eV": {"HSE06": 1.14, "DD-r²SCAN": 1.15, "HISS": 1.42, "r²SCAN": 0.77}, "level_above_valence_band_eV": {"HSE06": 0.29, "DD-r²SCAN": 0.27, "HISS": 0.4, "r²SCAN": 0.12}, "distance_between_the_minima_u½Å": {"HSE06": 1.66, "DD-r²SCAN": 1.63, "HISS": 1.69, "r²SCAN": 1.54}, "longest_move_of_an_atom_Å": {"HSE06": 0.1, "DD-r²SCAN": 0.1, "HISS": 0.1, "r²SCAN": 0.09}, "states": [{"charge": 2, "net_spin_μB": 0, "structure_in_HSE06": "One Se lies on a 4-fold site of Si, with 3 Si at 2.44 Å and 1 Pt at 2.53 Å. One Pt lies on a 4-fold site of Si, with 3 Si at 2.34 Å and 1 Se at 2.53 Å. Those two atoms are 2.53 Å apart.", "relaxation_energy_eV": {"HSE06": 0.13, "DD-r²SCAN": 0.12, "HISS": 0.15, "r²SCAN": 0.11}, "phonon_energy_meV": {"HSE06": 20, "DD-r²SCAN": 20, "HISS": 21, "r²SCAN": 20}, "Huang_Rhys_factor": {"HSE06": 6.5, "DD-r²SCAN": 6.3, "HISS": 7.2, "r²SCAN": 5.4}}, {"charge": 1, "net_spin_μB": 1, "structure_in_HSE06": "One Se lies on a 4-fold site of Si, with 3 Si at 2.43 Å and 1 Pt at 2.52 Å. One Pt lies on a 4-fold site of Si, with 3 Si at 2.32 to 2.33 Å and 1 Se at 2.52 Å. Those two atoms are 2.52 Å apart.", "relaxation_energy_eV": {"HSE06": 0.13, "DD-r²SCAN": 0.12, "HISS": 0.14, "r²SCAN": 0.08}, "phonon_energy_meV": {"HSE06": 20, "DD-r²SCAN": 20, "HISS": 21, "r²SCAN": 19}, "Huang_Rhys_factor": {"HSE06": 6.4, "DD-r²SCAN": 6.2, "HISS": 7.0, "r²SCAN": 4.2}}], "electron_capture": {"reaction": "Pt_Si–Se_Si(+2) + e⁻ → Pt_Si–Se_Si(+1)", "centre": "attractive", "energy_released_eV": {"HSE06": 0.85, "DD-r²SCAN": 0.88, "HISS": 1.02, "r²SCAN": 0.65}, "barrier_rests_on_an_extended_curve_in": "HSE06, DD-r²SCAN, HISS and r²SCAN", "barrier_on_the_curves_eV": {"HSE06": 1.05, "DD-r²SCAN": 1.21, "HISS": 1.36}, "Marcus's_barrier_eV": {"HSE06": 1.0, "DD-r²SCAN": 1.16, "HISS": 1.3, "r²SCAN": 0.83}, "emitted_light_eV": {"HSE06": 0.72, "DD-r²SCAN": 0.76, "HISS": 0.88, "r²SCAN": 0.57}, "its_width_at_0_K_eV": {"HSE06": 0.12, "DD-r²SCAN": 0.11, "HISS": 0.13, "r²SCAN": 0.06}, "absorbed_light_that_frees_the_carrier_eV": {"HSE06": 0.98, "DD-r²SCAN": 1.01, "HISS": 1.17, "r²SCAN": 0.76}, "doubts_on_the_cross_section": "In HSE06 the capture releases over three times its relaxation energy, where one vibration gives far too little, and other routes usually take over. An attractive centre often captures much faster through its hydrogen-like states.", "direct_multiphonon_cross_section_at_300_K_cm²": {"HSE06": "under 1e-24", "DD-r²SCAN": "under 1e-24", "HISS": "under 1e-24"}, "in_HSE06": {"coupling_eV_per_u½Å": 0.0038, "coupling_taken_at": "Pt_Si–Se_Si(+1)", "Sommerfeld_factor_at_300_K": 15.0}}, "hole_capture": {"reaction": "Pt_Si–Se_Si(+1) + h⁺ → Pt_Si–Se_Si(+2)", "centre": "repulsive", "energy_released_eV": {"HSE06": 0.29, "DD-r²SCAN": 0.27, "HISS": 0.4, "r²SCAN": 0.12}, "barrier_on_the_curves_eV": {"HSE06": 0.05, "DD-r²SCAN": 0.04, "HISS": 0.1, "r²SCAN": 0.0}, "Marcus's_barrier_eV": {"HSE06": 0.05, "DD-r²SCAN": 0.04, "HISS": 0.11, "r²SCAN": 0.0}, "emitted_light_eV": {"HSE06": 0.16, "DD-r²SCAN": 0.14, "HISS": 0.25}, "its_width_at_0_K_eV": {"HSE06": 0.12, "HISS": 0.13}, "absorbed_light_that_frees_the_carrier_eV": {"HSE06": 0.42, "DD-r²SCAN": 0.39, "HISS": 0.54, "r²SCAN": 0.2}, "doubts_on_the_cross_section": "The coupling is that of one of several orbitals of nearly the same energy, so the carrier's own may differ.", "direct_multiphonon_cross_section_at_300_K_cm²": {"HSE06": 1.4e-16, "DD-r²SCAN": 1.7e-16, "HISS": 3.1e-17, "r²SCAN": 3.4e-16}, "its_range_among_the_hybrids_in_decades": 0.7, "in_HSE06": {"coupling_eV_per_u½Å": 0.015, "coupling_taken_at": "Pt_Si–Se_Si(+2)", "Sommerfeld_factor_at_300_K": 0.042, "coefficient_at_300_K_cm³_per_s": 2.1e-09, "cross_section_cm²": {"150 K": 2.4e-17, "450 K": 2.8e-16}, "its_activation_energy_near_300_K_eV": 0.05}}, "agreement_between_methods": {"the_level_lies": {"in the gap's lower half": "HSE06, DD-r²SCAN, HISS and r²SCAN"}, "the_lower_barrier_on_the_curves_is": {"the hole's": "HSE06, DD-r²SCAN, HISS and r²SCAN"}, "the_electron's_capture_is": {"inverted": "HSE06, DD-r²SCAN, HISS and r²SCAN"}, "the_hole's_capture_is": {"inverted": "HSE06, DD-r²SCAN, HISS and r²SCAN"}, "range_of_λ_among_the_hybrids_as_percent_of_its_mean": 18}, "atoms_in_HSE06": {"orbital_that_takes_the_carrier": "By Löwdin's projections at x = 0.5 and one k-point, which can make like atoms differ, it has 22% on Si1 (mostly p), 19% on Si2 (mostly p) and 17% on Pt1 (mostly d), and 12% on the half of the atoms that is furthest from the defect.", "bonds_and_near_distances_that_change_most_Å_from_+2_to_+1": ["Si7–Si1 2.392 → 2.346", "Si2–Si8 2.392 → 2.346", "Si9–Si7 2.388 → 2.356", "Si10–Si8 2.388 → 2.356", "Si3–Pt1 2.342 → 2.316", "Si9–Si11 2.371 → 2.352"], "columns": "atom | place at x = 0, in Å from the defect's middle | move to x = 1, in Å | moments at x = 0 and 1, in μB", "nearest_atoms": ["Se1 | 0.73 0.73 -0.73 | -0.02 -0.03 0.02 | 0.00 0.02", "Pt1 | -0.73 -0.73 0.73 | 0.00 -0.06 0.00 | 0.00 0.25", "Si1 | 0.41 -2.18 2.18 | 0.05 0.07 0.06 | 0.00 0.12", "Si2 | -2.18 -2.18 -0.41 | -0.06 0.07 -0.06 | 0.00 0.12", "Si3 | -2.18 0.41 2.18 | 0.03 -0.03 -0.03 | 0.00 0.03", "Si7 | 1.86 -0.80 3.49 | 0.06 -0.02 0.06 | 0.00 0.05", "Si8 | -3.49 -0.80 -1.86 | -0.06 -0.02 -0.06 | 0.00 0.05", "Si9 | 3.25 -2.17 4.86 | 0.04 0.00 0.04 | 0.00 0.03", "Si10 | -4.86 -2.17 -3.25 | -0.04 0.00 -0.04 | 0.00 0.03", "Si11 | 4.62 -0.80 6.23 | 0.03 0.00 0.02 | 0.00 0.01"]}, "curves_in_HSE06": {"columns": "x | Q in u½Å | the cell's energy in eV above its own minimum, of Pt_Si–Se_Si(+2) | of Pt_Si–Se_Si(+1). Brackets mark a point that the curve leaves out, as one charge's electrons are changing their state there or before it, and a dash one that wasn't obtained.", "points": ["-4.61 | -7.64 | 2.561 | –", "-3.30 | -5.48 | 1.381 | –", "-2.13 | -3.54 | 0.593 | –", "-1.03 | -1.71 | 0.140 | (0.243)", "0.00 | 0.00 | 0.000 | 0.127", "0.25 | 0.41 | 0.008 | 0.072", "0.50 | 0.83 | 0.033 | 0.032", "0.75 | 1.24 | 0.074 | 0.008", "1.00 | 1.66 | 0.131 | 0.000", "2.05 | 3.40 | 0.537 | 0.141", "3.16 | 5.25 | (1.217) | 0.599", "4.31 | 7.14 | (2.051) | 1.391", "5.55 | 9.21 | – | 2.457"]}, "host_crystal": {"primitive_cell_Å": ["0.0000 2.7221 -2.7221", "-2.7221 -2.7221 0.0000", "0.0000 2.7221 2.7221"], "supercell_matrix": [[-3, -6, -3], [-3, 0, 3], [-3, 0, -3]], "nearest_image_Å": 16.3, "means_over_directions_in_HSE06": {"optical_permittivity": 11.22, "static_permittivity": 11.2}, "masses_of_one_band_and_valley_in_HSE06": {"electron": {"density_of_states": 0.32, "harmonic_mean": 0.26}, "hole": {"density_of_states": 0.57, "harmonic_mean": 0.22}}}, "run_times": ["HSE06 relaxation and search for lower electronic states in our DFT code, 3 runs (216 atoms): 32 to 82 s each on one H100.", "HSE06 in our DFT code: both charges' relaxations, the points of both curves, and the searches for lower electronic states (216 atoms): 283 s on one H100.", "HSE06 relaxation of the perfect supercell, and band edges in the primitive cell, in our DFT code (216 atoms): 14 s on one H100.", "HSE06 electron–phonon couplings with the band edges in our DFT code (216 atoms): 255 s on one H100.", "DD-r²SCAN in our DFT code: both charges' relaxations, the points of both curves, and the searches for lower electronic states (216 atoms): 1,327 s on one H100.", "DD-r²SCAN relaxation of the perfect supercell, and band edges in the primitive cell, in our DFT code (216 atoms): 26 s on one H200.", "HISS in our DFT code: both charges' relaxations, the points of both curves, and the searches for lower electronic states (216 atoms): 346 s on one H100.", "HISS relaxation of the perfect supercell, and band edges in the primitive cell, in our DFT code (216 atoms): 37 s on one H200.", "r²SCAN in our DFT code: both charges' relaxations, the points of both curves, and the searches for lower electronic states (216 atoms): 5,267 s on 32 vCPUs (AMD EPYC 9755).", "r²SCAN relaxation of the perfect supercell, and band edges in the primitive cell, in our DFT code (216 atoms): 57 s on 32 vCPUs (AMD EPYC)."]}